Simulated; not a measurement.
{"material": "amorphous Ge₂₄Se₆₅Te₁₁", "family": "selector and phase-change alloys", "design": {"base": "Se", "second": "Te", "second_percent": 11, "third": "Ge", "third_percent": 24, "fourth": null, "fourth_percent": 0}, "nominal_atomic_percent": {"Ge": 24.0, "Se": 65.0, "Te": 11.0}, "method": "One cell of this glass, which learned potentials quenched from the melt and DFT then relaxed. One cell's values scatter about the glass's. The melts were cooled under a load, which was chosen to bring six trial glasses near their measured densities. So fast a quench leaves more disorder than a real glass has, and the composition may really crystallise or unmix. VASP then calculated the cells in r²SCAN+rVV10 at one k-point, without spin. A learned potential proposes how the ions follow a strain or a field, and directions in which it slides are pinned. That can leave one cell's modulus a fifth too high. The moduli are Voigt's averages, an upper bound. Neighbours are counted within 0.4 Å of the sum of their covalent radii but not across four-membered rings, and their means are over the atoms. The mean bond length averages each kind of bond's median. The formation energy is from the elements' crystals and molecules, with no correction. The electrons' responses are plain r²SCAN's. The spectrum is of independent electrons on a finer mesh, with the empty bands raised by HSE06's shift. Tauc's line is fitted where α is 100,000 to 400,000 per cm. The index is at 1550 nm, from that spectrum alone. The index leaves out the defects' absorption, below the Tauc gap or under 0.25 eV in r²SCAN. A nearly gapless cell's index can be a fifth from the others'.", "check_against_measurements": {"summary": "Against measurements on chalcogenide films and glasses, this method's mean error, and its root-mean-square error in a change, were: density 3% low and 4% (32 cases, and 1 with no value); Young's modulus 14% low and 20% (32 cases); index 7% high and 11% (18 cases); dielectric constant κ 4% high and 24% (8 cases, and 2 with no value); Tauc gap 22% low and 29% (27 cases). Over amorphous materials of all sorts, they were 1% high and 2% for 50 bond lengths, and 1% high and 13% for 53 coordination numbers. Between like materials the Tauc gap did no better than predicting no change. There were too few cases to judge dielectric constant κ. No formation energy or thermal conductivity was compared.", "properties": {"density": {"bar": "met", "least_change_taken_as_resolved": "10%"}, "Young's modulus": {"bar": "missed, with an error in a change of 20%, against a bar of 13% and 44% for predicting no change", "least_change_taken_as_resolved": "22%"}, "refractive index": {"bar": "missed, with an error in a change of 11%, against a bar of 3.5% and 22% for predicting no change", "least_change_taken_as_resolved": "13%"}, "mean bond length": {"bar": "missed, with an error in a change of 2.7% among films, against a bar of 2% and 22% for predicting no change", "least_change_taken_as_resolved": "4%"}, "mean coordination number": {"bar": "missed, with an error in a change of 13% (15% among films), against a bar of 10% and 69% for predicting no change", "least_change_taken_as_resolved": "17%"}}, "failed": {"Tauc gap, between like materials": "an error in a change of 29%, against a bar of 9% and 24% for predicting no change"}}, "atoms_in_the_cell": {"Ge": 24, "Se": 65, "Te": 11}, "density_g_per_cm3": 4.267, "youngs_modulus_gpa": 12.499, "mean_coordination": 2.5, "mean_bond_length_angstrom": 2.418, "formation_energy_ev_per_atom": -0.129, "bulk_modulus_gpa": 9.914, "shear_modulus_gpa": 4.845, "failures": [], "structure_from_the_learned_potential": {"cubic_cell_side_angstrom": 14.766, "positions_angstrom": {"Ge": [[4.95, 12.163, 6.232], [11.893, 9.098, 13.139], [10.434, 3.861, 2.472], [14.507, 13.591, 6.969], [4.212, 4.163, 9.758], [9.61, 8.07, 6.75], [13.752, 0.795, 13.171], [5.66, 11.871, 12.745], [8.989, 1.171, 11.401], [10.179, 7.319, 3.234], [8.693, 4.848, 5.365], [1.246, 13.186, 11.98], [8.518, 11.317, 7.038], [5.355, 8.467, 13.119], [9.723, 12.824, 3.945], [2.364, 12.153, 8.592], [11.993, 0.578, 8.221], [1.645, 5.774, 9.85], [11.307, 10.502, 1.492], [7.595, 14.366, 2.441], [9.334, 1.866, 0.27], [3.934, 14.185, 3.507], [13.72, 7.903, 10.566], [5.564, 5.011, 13.228]], "Se": [[10.552, 12.03, 6.021], [1.199, 7.64, 11.224], [4.066, 12.0, 2.567], [4.748, 3.456, 0.065], [4.554, 2.608, 7.985], [11.471, 2.084, 1.313], [8.759, 5.918, 7.485], [9.336, 2.941, 12.883], [7.353, 7.646, 12.121], [11.586, 14.545, 13.551], [0.294, 12.384, 13.965], [11.406, 7.775, 5.21], [6.127, 3.999, 11.134], [1.25, 11.317, 10.494], [1.346, 7.766, 4.785], [10.658, 8.991, 8.656], [13.433, 8.039, 14.648], [14.032, 2.991, 2.773], [1.034, 11.676, 6.673], [13.013, 1.538, 6.23], [10.724, 3.783, 4.841], [3.624, 6.981, 1.96], [14.723, 0.237, 11.109], [12.954, 10.016, 11.222], [3.845, 6.647, 13.169], [10.872, 11.01, 13.977], [13.876, 3.164, 13.457], [2.192, 3.734, 10.935], [4.321, 10.895, 8.159], [13.377, 14.329, 5.011], [7.189, 3.043, 5.393], [12.79, 13.17, 8.572], [3.291, 14.413, 12.278], [3.908, 14.242, 5.868], [5.77, 9.402, 0.494], [3.727, 6.293, 8.836], [1.976, 0.693, 3.04], [13.48, 9.595, 1.669], [13.609, 7.684, 8.187], [7.758, 9.332, 5.966], [7.599, 6.076, 13.866], [4.401, 13.407, 14.059], [6.653, 0.605, 11.313], [9.39, 9.256, 2.138], [10.507, 14.078, 11.534], [8.284, 14.526, 0.154], [12.473, 2.158, 9.911], [7.26, 10.929, 14.222], [3.101, 2.586, 4.05], [11.338, 5.924, 1.71], [3.542, 7.219, 4.334], [9.627, 0.323, 7.819], [10.582, 7.298, 12.289], [8.209, 3.441, 1.682], [5.575, 0.819, 2.503], [11.59, 12.627, 2.472], [12.629, 6.216, 11.887], [2.928, 14.435, 8.971], [4.343, 10.653, 4.504], [7.066, 13.123, 6.683], [8.001, 6.463, 3.769], [9.211, 0.378, 3.981], [4.37, 10.108, 11.777], [0.325, 14.619, 0.146], [7.68, 12.055, 2.982]], "Te": [[0.678, 2.921, 0.712], [1.066, 0.953, 7.68], [14.376, 5.273, 8.23], [6.497, 12.977, 10.512], [11.118, 4.037, 8.776], [5.052, 4.268, 6.088], [1.485, 3.899, 5.559], [0.146, 5.526, 3.802], [8.98, 10.768, 9.538], [8.797, 2.413, 9.0], [5.351, 5.075, 1.942]]}}, "structure_relaxed_by_dft": {"cubic_cell_side_angstrom": 14.77, "positions_angstrom": {"Ge": [[4.909, 12.146, 6.167], [11.879, 9.106, 13.12], [10.442, 3.819, 2.462], [14.476, 13.596, 6.982], [4.272, 4.166, 9.777], [9.607, 8.069, 6.76], [13.795, 0.884, 13.074], [5.673, 11.881, 12.782], [8.983, 1.133, 11.416], [10.134, 7.294, 3.235], [8.707, 4.821, 5.387], [1.248, 13.259, 11.931], [8.496, 11.318, 7.062], [5.376, 8.468, 13.157], [9.709, 12.796, 3.972], [2.345, 12.14, 8.554], [11.972, 0.591, 8.289], [1.704, 5.81, 9.901], [11.271, 10.452, 1.516], [7.586, 14.359, 2.434], [9.376, 1.79, 0.278], [3.914, 14.234, 3.474], [13.711, 7.915, 10.524], [5.579, 4.988, 13.259]], "Se": [[10.535, 12.068, 6.081], [1.181, 7.654, 11.268], [4.19, 12.08, 2.489], [4.702, 3.435, 0.062], [4.597, 2.597, 8.01], [11.524, 2.049, 1.316], [8.732, 5.925, 7.505], [9.357, 2.888, 12.904], [7.38, 7.644, 12.165], [11.641, 14.584, 13.493], [0.221, 12.496, 13.885], [11.388, 7.73, 5.209], [6.19, 4.01, 11.151], [1.254, 11.35, 10.485], [1.44, 7.704, 4.947], [10.704, 9.036, 8.624], [13.412, 8.001, 14.592], [13.959, 3.074, 2.769], [0.971, 11.657, 6.666], [13.027, 1.591, 6.326], [10.745, 3.755, 4.835], [3.795, 7.065, 2.092], [0.026, 0.338, 11.013], [12.947, 10.037, 11.196], [3.867, 6.654, 13.188], [10.89, 11.022, 14.005], [13.846, 3.254, 13.37], [2.248, 3.758, 10.974], [4.275, 10.841, 8.072], [13.292, 14.408, 5.062], [7.191, 3.027, 5.396], [12.784, 13.183, 8.628], [3.338, 14.431, 12.24], [3.898, 14.249, 5.836], [5.822, 9.418, 0.525], [3.785, 6.308, 8.86], [1.936, 0.695, 2.964], [13.419, 9.49, 1.664], [13.683, 7.673, 8.14], [7.754, 9.331, 5.968], [7.633, 6.056, 13.882], [4.388, 13.422, 14.058], [6.653, 0.562, 11.231], [9.331, 9.231, 2.145], [10.493, 14.035, 11.541], [8.31, 14.447, 0.147], [12.416, 2.189, 9.989], [7.301, 10.934, 14.227], [3.021, 2.605, 4.004], [11.282, 5.913, 1.69], [3.661, 7.202, 4.465], [9.629, 0.348, 7.812], [10.576, 7.28, 12.294], [8.224, 3.358, 1.692], [5.576, 0.841, 2.46], [11.61, 12.554, 2.534], [12.635, 6.23, 11.859], [2.914, 14.41, 8.929], [4.329, 10.678, 4.395], [7.015, 13.102, 6.695], [7.975, 6.431, 3.791], [9.231, 0.355, 3.967], [4.369, 10.122, 11.821], [0.356, 0.016, 0.08], [7.646, 12.052, 3.028]], "Te": [[0.567, 3.019, 0.677], [1.065, 0.954, 7.632], [14.434, 5.258, 8.33], [6.511, 12.896, 10.518], [11.071, 4.067, 8.834], [5.041, 4.213, 6.079], [1.393, 3.787, 5.559], [0.17, 5.605, 3.88], [8.961, 10.737, 9.556], [8.797, 2.45, 9.019], [5.396, 5.074, 1.922]]}}, "run_times": ["melt and quench on a learned NEP in LAMMPS, and an anneal on PET-MAD-S 1.6, 6 runs (100 atoms): 1,053 to 1,115 s each on 4 vCPUs (AMD EPYC).", "r²SCAN+rVV10 relaxation in VASP, 6 runs (100 atoms): 324 to 1,462 s each on 16 vCPUs (AMD EPYC, Intel Xeon).", "r²SCAN response to a field in VASP, 4 runs (100 atoms): 1,225 to 3,462 s each on 16 vCPUs (AMD EPYC, Intel Xeon).", "r²SCAN+rVV10 force constants in VASP, 4 runs (100 atoms): 399 to 674 s each on 16 vCPUs (AMD EPYC, Intel Xeon).", "r²SCAN+rVV10 elastic constants in VASP, 6 runs (100 atoms): 802 to 1,593 s each on 16 vCPUs (AMD EPYC, Intel Xeon).", "HSE06 levels in VASP, 4 runs (100 atoms): 170 to 235 s each on 16 vCPUs (Intel Xeon).", "r²SCAN optical spectrum in VASP, 4 runs (100 atoms): 366 to 713 s each on 16 vCPUs (Intel Xeon)."]}